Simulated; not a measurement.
{"material": "amorphous SiO₂/largely crystalline HfO₂ with an oxide layer of 75% Ta and 25% Sn", "family": "dipole layers between amorphous silica and largely crystalline hafnia", "design": {"dopant": "Ta", "codopant": "Sn", "share": 25}, "added_cations_1e14_per_cm2": {"Sn": 1.81, "Ta": 5.44}, "method": "Learned potentials made this structure. NEP89 quenched the two films, and PET-MAD relaxed them, and then, with every mass set to 25 u, melted the middle of the stack at 5000 K, held it at 3200 K for 4.5 ps, cooled it to 1400 K in 9 ps and then to 100 K, and relaxed it. r²SCAN at 500 eV (PAW, Γ point, dipole correction) then relaxed it for up to 12 steps, towards 0.12 eV/Å. Atoms tagged 0 stayed where the potentials put them, and those tagged 2 moved as one body. The undoped stacks' and crystalline oxides' values were calculated beforehand in the DFT code, with the same PAW files. A threshold shift is the vacuum step of a blank, which is the same stack with a layer of HfO₂, less this stack's.", "check_against_measurements": "This method missed its check: for six elements, differences between mean shifts were 0.32 V off, where 0.25 was allowed and predicting no change gives 0.44. That supports a large change's direction, and not its size. The other quantities are unchecked. No measured shift was compared for Sn.", "limits": "There is no silicon channel, gate metal or fixed charge, and the layer was put at the interface by hand. The potentials have no explicit long-range electrostatics. PET-MAD's energies favour large dipoles more than r²SCAN's do, so it probably exaggerates differences between layers. The slab's free faces can set its gap. The melt's height is fixed by an assumed volume for each oxide, which the added thickness mostly repeats.", "note": "This is one small glass. Its step scatters from glass to glass by 0.6 to 1.2 V, depending on the layer, so only the mean of many is a prediction. A state's shares are as the DFT code divides it among the atoms, and another division would give other shares.", "zero_of_the_shifts": "The blank only adds HfO₂ to HfO₂, which should shift nothing, yet its vacuum step lies 0.26 ± 0.05 V from that of the stack with no layer, for an unknown cause. So the zero of these shifts is unsure by about that much, and those from the blank were mostly more negative than the measured ones. This layer's mean shift is negative from the blank and positive from the stack with no layer, so the calculation doesn't show which way it moves a threshold.", "threshold_shift_of_all_cells_V": {"mean": -0.155, "standard_error": 0.073, "cells": 118, "mean_from_the_stack_with_no_layer": 0.145}, "r2SCAN": {"vacuum_step_hafnia_less_silica_eV": -1.535, "slab_gap_eV": 3.293, "highest_filled_state_shares": {"O": 0.95, "Si": 0.0, "Hf": 0.04, "Ta": 0.0, "Sn": 0.0}, "lowest_empty_state_shares": {"O": 0.44, "Si": 0.02, "Hf": 0.04, "Ta": 0.37, "Sn": 0.13}, "threshold_shift_V": 0.364, "largest_force_left_eV_per_angstrom": 0.048, "dopants": {"Sn": {"effective_coordination_number": 4.75, "oxygen_bond_angstrom": 2.006, "share_of_its_oxygens_on_Si": 0.67, "share_of_its_oxygens_on_Hf": 0.22}, "Ta": {"effective_coordination_number": 4.3, "oxygen_bond_angstrom": 1.886, "share_of_its_oxygens_on_Si": 0.17, "share_of_its_oxygens_on_Hf": 0.57}}, "Si_O_Si_bridges": 43, "oxygens_on_one_Si": 10, "O_O_bonds": 0}, "structure_from_the_learned_potentials": {"cell_angstrom": [10.5, 10.5, 30.0], "elements": "O O O O O Si Si O O O O O O O Si O O Si O O O Si Si Si Si O O Si O O O Si O Si O O O O O O O Si O O O Si O Si O O Si Si O O Si O Si O O Si Si O O O Si O Si O O Si O Si Hf Hf Hf Hf Hf O O O O Hf O O Hf O Hf Hf Hf O O O O Hf O Hf O O O O O O O O O O O O O O O Hf Hf O Hf O Hf O O O Hf O Hf O O O O Hf O Hf O Hf Hf Hf O O O O O O O O O Hf O Ta O Ta O O O O Sn Ta O Sn Ta O O O O O O O Ta O Ta O O O O", "tags": "111011110011111000011110100010110000011011011000010000010010110001100001212121212122212122111222111222212211211212212212111122111111212212212211111111111111111111111111111", "positions_angstrom": [[5.728, 0.012, 11.434], [2.423, 8.438, 10.93], [2.139, 4.444, 10.124], [6.349, 4.383, 5.894], [6.78, 8.979, 9.44], [2.76, 5.223, 11.363], [10.219, 2.299, 13.536], [3.936, 6.118, 10.749], [3.03, 7.819, 6.247], [0.044, 4.913, 8.625], [10.268, 0.365, 9.989], [5.458, 4.585, 16.775], [7.874, 9.18, 11.849], [8.14, 3.971, 12.433], [5.172, 1.046, 12.562], [4.617, 9.996, 6.415], [5.6, 1.878, 5.901], [1.66, 4.864, 8.681], [2.139, 3.711, 7.649], [1.573, 6.073, 12.035], [5.702, 7.79, 11.529], [6.769, 3.6, 11.645], [2.496, 9.194, 9.528], [7.954, 4.515, 6.159], [5.53, 6.345, 10.793], [3.749, 8.804, 8.596], [10.024, 2.492, 7.58], [2.183, 3.877, 6.028], [6.626, 2.923, 10.123], [4.959, 3.397, 7.974], [5.377, 0.443, 14.075], [10.343, 1.775, 10.73], [3.728, 3.622, 5.598], [8.817, 10.15, 6.295], [9.662, 0.844, 5.563], [1.021, 2.878, 5.433], [1.15, 9.013, 8.593], [3.232, 4.152, 12.504], [6.316, 6.427, 9.377], [2.187, 6.271, 8.086], [1.028, 1.372, 13.907], [2.907, 1.494, 10.811], [5.723, 0.973, 8.373], [9.524, 8.37, 9.948], [2.71, 0.257, 9.829], [6.803, 7.678, 8.446], [1.872, 5.429, 5.619], [10.202, 9.527, 9.077], [5.679, 7.827, 7.276], [3.568, 1.164, 12.277], [5.149, 3.364, 6.346], [10.038, 2.383, 5.952], [9.385, 9.998, 7.796], [8.171, 4.303, 7.774], [5.798, 0.552, 6.791], [4.075, 2.374, 10.11], [9.48, 3.697, 8.522], [8.848, 3.365, 5.412], [9.635, 1.658, 12.184], [4.233, 8.568, 7.081], [6.482, 9.135, 11.042], [9.512, 2.97, 9.978], [7.244, 10.468, 6.411], [8.555, 5.945, 5.642], [9.135, 7.288, 6.361], [1.42, 2.123, 10.993], [5.392, 2.385, 9.166], [8.223, 7.359, 7.72], [0.26, 7.228, 6.539], [1.817, 6.752, 6.574], [8.934, 8.699, 5.56], [9.196, 8.318, 11.535], [0.968, 1.309, 24.151], [7.064, 8.757, 17.349], [3.563, 3.059, 23.067], [2.782, 4.859, 20.302], [8.811, 6.559, 23.043], [6.107, 10.334, 20.387], [2.446, 4.808, 22.771], [5.825, 4.914, 19.361], [7.691, 4.81, 22.759], [6.7, 3.468, 17.896], [4.934, 3.063, 24.54], [7.376, 10.054, 24.577], [6.228, 1.308, 24.163], [3.597, 9.999, 20.863], [3.564, 6.561, 23.064], [4.872, 6.187, 17.969], [8.809, 10.059, 23.042], [2.12, 3.057, 24.588], [3.718, 6.617, 20.773], [8.559, 6.068, 14.665], [3.577, 3.075, 20.922], [6.228, 4.809, 24.16], [10.178, 3.059, 24.518], [0.972, 4.807, 24.153], [8.968, 10.178, 20.848], [5.488, 9.783, 16.676], [0.125, 6.619, 17.199], [4.973, 1.315, 22.581], [4.973, 8.309, 22.58], [7.377, 6.559, 24.574], [2.119, 6.56, 24.58], [8.527, 6.311, 20.87], [7.692, 8.308, 22.756], [10.22, 1.312, 22.562], [8.141, 10.215, 18.447], [3.624, 1.108, 18.605], [10.221, 8.313, 22.563], [7.942, 3.925, 16.28], [8.266, 2.97, 20.914], [6.23, 8.307, 24.158], [1.834, 5.456, 17.262], [7.376, 3.06, 24.576], [0.972, 8.31, 24.151], [3.367, 4.666, 18.451], [3.561, 10.062, 23.063], [4.932, 10.062, 24.535], [0.231, 3.839, 13.428], [2.118, 10.06, 24.584], [9.806, 7.558, 15.617], [5.696, 7.867, 18.895], [7.768, 1.143, 19.925], [1.073, 5.326, 19.369], [10.179, 6.56, 24.518], [4.932, 6.561, 24.54], [8.196, 8.668, 15.785], [4.94, 8.605, 20.563], [8.302, 4.764, 18.816], [6.829, 5.404, 15.414], [0.263, 4.036, 16.803], [7.356, 4.736, 20.619], [8.809, 3.06, 23.043], [4.515, 1.328, 20.358], [2.445, 1.312, 22.768], [10.22, 4.808, 22.566], [1.288, 2.525, 19.06], [2.447, 8.313, 22.77], [4.971, 4.814, 22.58], [6.114, 2.267, 19.513], [10.176, 10.065, 24.517], [7.692, 1.309, 22.765], [0.543, 1.351, 16.606], [9.739, 6.183, 19.154], [0.737, 10.206, 18.832], [9.716, 9.243, 19.386], [8.983, 6.732, 11.785], [9.56, 2.713, 16.621], [2.564, 4.994, 15.406], [5.332, 5.143, 14.168], [9.233, 2.144, 14.824], [0.347, 6.915, 14.032], [9.579, 5.374, 13.031], [1.55, 10.445, 14.991], [6.026, 1.933, 16.728], [1.504, 7.953, 12.611], [4.871, 0.831, 15.854], [0.379, 9.265, 15.744], [6.348, 6.901, 16.62], [2.925, 0.378, 16.238], [2.391, 9.245, 13.855], [3.165, 6.93, 17.332], [0.143, 7.81, 20.01], [3.945, 2.488, 15.023], [1.767, 1.13, 18.131], [5.908, 2.507, 12.554], [3.76, 4.153, 14.305], [6.044, 5.043, 11.563], [8.507, 2.198, 18.171], [8.698, 7.825, 18.405], [10.373, 9.014, 12.387]]}, "structure_after_r2SCAN": {"cell_angstrom": [10.5, 10.5, 30.0], "elements": "O O O O O Si Si O O O O O O O Si O O Si O O O Si Si Si Si O O Si O O O Si O Si O O O O O O O Si O O O Si O Si O O Si Si O O Si O Si O O Si Si O O O Si O Si O O Si O Si Hf Hf Hf Hf Hf O O O O Hf O O Hf O Hf Hf Hf O O O O Hf O Hf O O O O O O O O O O O O O O O Hf Hf O Hf O Hf O O O Hf O Hf O O O O Hf O Hf O Hf Hf Hf O O O O O O O O O Hf O Ta O Ta O O O O Sn Ta O Sn Ta O O O O O O O Ta O Ta O O O O", "tags": "111011110011111000011110100010110000011011011000010000010010110001100001212121212122212122111222111222212211211212212212111122111111212212212211111111111111111111111111111", "positions_angstrom": [[5.739, -0.024, 11.401], [2.399, 8.433, 10.938], [2.15, 4.422, 10.114], [6.349, 4.383, 5.894], [6.794, 8.966, 9.444], [2.758, 5.174, 11.376], [10.205, 2.208, 13.566], [3.941, 6.083, 10.794], [3.03, 7.819, 6.247], [0.044, 4.913, 8.625], [10.268, 0.358, 9.993], [5.411, 4.288, 16.851], [7.883, 9.126, 11.857], [8.118, 3.9, 12.452], [5.179, 0.972, 12.553], [4.617, 9.996, 6.415], [5.6, 1.878, 5.901], [1.66, 4.864, 8.681], [2.139, 3.711, 7.649], [1.563, 6.031, 12.017], [5.716, 7.753, 11.539], [6.75, 3.55, 11.65], [2.493, 9.183, 9.53], [7.954, 4.515, 6.159], [5.537, 6.311, 10.8], [3.749, 8.804, 8.596], [10.024, 2.492, 7.58], [2.183, 3.877, 6.028], [6.62, 2.896, 10.124], [4.959, 3.397, 7.974], [5.415, 0.288, 14.026], [10.348, 1.766, 10.734], [3.728, 3.622, 5.598], [8.817, 10.15, 6.295], [9.662, 0.844, 5.563], [1.021, 2.878, 5.433], [1.15, 9.013, 8.593], [3.193, 4.092, 12.518], [6.304, 6.421, 9.375], [2.187, 6.271, 8.086], [1.002, 1.261, 13.944], [2.91, 1.473, 10.812], [5.723, 0.973, 8.373], [9.542, 8.353, 9.953], [2.704, 0.249, 9.82], [6.803, 7.678, 8.446], [1.872, 5.429, 5.619], [10.202, 9.527, 9.077], [5.679, 7.827, 7.276], [3.575, 1.105, 12.268], [5.149, 3.364, 6.346], [10.038, 2.383, 5.952], [9.385, 9.998, 7.796], [8.171, 4.303, 7.774], [5.798, 0.552, 6.791], [4.072, 2.364, 10.117], [9.48, 3.697, 8.522], [8.848, 3.365, 5.412], [9.637, 1.613, 12.186], [4.233, 8.568, 7.081], [6.495, 9.095, 11.044], [9.525, 2.969, 9.984], [7.244, 10.468, 6.411], [8.555, 5.945, 5.642], [9.135, 7.288, 6.361], [1.426, 2.107, 11.017], [5.382, 2.378, 9.163], [8.223, 7.359, 7.72], [0.26, 7.228, 6.539], [1.817, 6.752, 6.574], [8.934, 8.699, 5.56], [9.2, 8.259, 11.534], [0.934, 0.912, 24.256], [6.976, 8.452, 17.408], [3.529, 2.662, 23.171], [2.715, 4.479, 20.392], [8.777, 6.162, 23.148], [6.041, 9.968, 20.492], [2.412, 4.41, 22.875], [5.794, 4.585, 19.448], [7.657, 4.413, 22.863], [6.62, 3.141, 17.978], [4.899, 2.666, 24.644], [7.342, 9.656, 24.681], [6.194, 0.91, 24.267], [3.544, 9.614, 20.986], [3.53, 6.164, 23.168], [4.826, 5.859, 18.068], [8.775, 9.662, 23.147], [2.086, 2.659, 24.692], [3.673, 6.224, 20.86], [8.528, 5.838, 14.752], [3.512, 2.689, 21.017], [6.194, 4.412, 24.264], [10.144, 2.661, 24.623], [0.938, 4.409, 24.258], [8.893, 9.819, 20.936], [5.469, 9.483, 16.572], [0.098, 6.377, 17.27], [4.939, 0.918, 22.686], [4.939, 7.912, 22.684], [7.343, 6.162, 24.679], [2.084, 6.162, 24.685], [8.491, 5.911, 20.973], [7.658, 7.911, 22.86], [10.186, 0.915, 22.666], [8.04, 9.869, 18.538], [3.514, 0.691, 18.754], [10.187, 7.916, 22.668], [7.865, 3.634, 16.363], [8.225, 2.572, 21.011], [6.195, 7.909, 24.263], [1.788, 5.173, 17.366], [7.342, 2.663, 24.681], [0.938, 7.913, 24.255], [3.314, 4.34, 18.542], [3.527, 9.665, 23.167], [4.898, 9.665, 24.639], [0.186, 3.757, 13.476], [2.083, 9.662, 24.688], [9.801, 7.336, 15.68], [5.588, 7.584, 18.951], [7.686, 0.779, 20.008], [1.021, 5.018, 19.455], [10.145, 6.163, 24.622], [4.898, 6.163, 24.644], [8.171, 8.382, 15.9], [4.874, 8.234, 20.669], [8.263, 4.374, 18.927], [6.786, 5.125, 15.489], [0.161, 3.776, 16.95], [7.321, 4.339, 20.722], [8.775, 2.663, 23.148], [4.45, 0.951, 20.466], [2.411, 0.914, 22.873], [10.186, 4.41, 22.67], [1.221, 2.186, 19.162], [2.413, 7.916, 22.874], [4.937, 4.416, 22.685], [6.041, 1.92, 19.612], [10.142, 9.668, 24.621], [7.658, 0.911, 22.87], [0.518, 1.112, 16.646], [9.664, 5.841, 19.222], [0.621, 9.872, 18.857], [9.621, 8.884, 19.464], [8.985, 6.669, 11.792], [9.482, 2.448, 16.69], [2.504, 4.682, 15.509], [5.265, 4.926, 14.26], [9.219, 1.993, 14.849], [0.299, 6.789, 14.033], [9.532, 5.295, 13.056], [1.482, 10.313, 15.031], [5.875, 1.64, 16.808], [1.489, 7.892, 12.612], [4.824, 0.552, 15.81], [0.318, 9.082, 15.712], [6.328, 6.582, 16.732], [2.894, 0.183, 16.28], [2.375, 9.136, 13.895], [3.13, 6.62, 17.419], [0.041, 7.463, 20.114], [3.934, 2.236, 14.954], [1.684, 0.798, 18.214], [5.9, 2.441, 12.556], [3.691, 3.933, 14.328], [6.053, 5.009, 11.576], [8.414, 1.846, 18.205], [8.582, 7.467, 18.52], [10.363, 8.946, 12.413]]}, "run_times": ["melt and quench of 2 cells with the learned potential PET-MAD, 64 runs (171 atoms): 2,475 to 5,397 s each on 4 vCPUs (AMD EPYC, Intel Xeon).", "r²SCAN relaxation, 128 runs (171 atoms): 139 to 2,448 s each on 16 vCPUs (AMD EPYC, Intel Xeon).", "HSE06 single point, 4 runs (171 atoms): 484 to 1,053 s each on 16 vCPUs (AMD EPYC, Intel Xeon)."]}